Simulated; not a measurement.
{"formula": "Pd4CuGa", "space_group": "Cmmm", "property": "Bader charges", "method": {"name": "r²SCAN, with Bader's analysis of the density", "program": "our DFT code", "known_error": "In our tests on over 100 crystals, our DFT code's and VASP's mean charges of an element differed by 0.01 e in the median, and by about 0.3 e at most, in perchlorates, where our DFT code's match a calculation with all the electrons."}, "notes": ["A Bader charge is not an oxidation state: in a salt it's usually smaller, and in an alloy it also counts how the atoms share the space.", "Our own script averages the atoms' charges, and gives any maximum of the density on a bond between two like atoms of a non-metal or metalloid to those atoms.", "Electrons between the atoms, as in an electride, count as an atom's unless the density has a maximum there."], "values": {"mean_charges_e": {"Pd": -0.24, "Cu": 0.26, "Ga": 0.71}, "mean_basin_volumes_Å3": {"Pd": 15.8, "Cu": 10.6, "Ga": 11.0}}, "structure": {"cell": {"a": 4.076, "b": 10.214, "c": 4.065}, "sites": [["Pd", "4i", 0, 0.3455, 0], ["Pd", "4j", 0, 0.1545, 0.5], ["Cu", "2a", 0, 0, 0], ["Ga", "2c", 0.5, 0, 0.5]], "relaxed_in": "r²SCAN", "starting_structure": "a calculated one from the Open Quantum Materials Database"}, "ground_state": {"method": "r²SCAN", "program": "our DFT code", "energy_above_hull_meV_per_atom": 0, "magnetic_order": "none"}, "run_times": {"this_property": ["Our DFT code, r²SCAN single point with Bader charges (6 atoms, 1,008 k-points): 29 s on 4 vCPUs (AMD EPYC)."]}}